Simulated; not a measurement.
{"material": "amorphous SiO₂/largely crystalline HfO₂ with an oxide layer of 50% Ba and 50% Y, at 3.6×10¹⁴ cations/cm²", "family": "thinner and thicker dipole layers between amorphous silica and largely crystalline hafnia", "design": {"dopant": "Y", "codopant": "Ba", "share": 50, "cations": 4}, "added_cations_1e14_per_cm2": {"Ba": 1.81, "Y": 1.81}, "method": "Learned potentials made this structure. NEP89 quenched the two films, and PET-MAD relaxed them, and then, with every mass set to 25 u, melted the middle of the stack at 5000 K, held it at 3200 K for 4.5 ps, cooled it to 1400 K in 9 ps and then to 100 K, and relaxed it. r²SCAN at 500 eV (PAW, Γ point, dipole correction) then relaxed it for up to 12 steps, towards 0.12 eV/Å. Atoms tagged 0 stayed where the potentials put them, and those tagged 2 moved as one body. The undoped stacks' and crystalline oxides' values were calculated beforehand in the DFT code, with the same PAW files. A threshold shift is the vacuum step of a blank, which is the same stack with a layer of HfO₂, less this stack's. The blank's layer has as many cations as this one. What HSE06 adds to the blank is taken from a blank with eight. No cell was tested for whether bonds still join the silica to the hafnia.", "check_against_measurements": "At this dose the method failed its check. With La, Al and Y, mean shifts from the blank were 0.165 V off, where predicting no shift gives 0.166, though the three came out in the measured order. From the stack with no layer, which wasn't the check's zero, they were 0.05 V off. The measured values were interpolated or scaled from other doses, and the other elements and quantities are unchecked at this one. No measured shift was compared for Ba. Measured with Y alone, in other stacks: −0.14 V for 0.1 nm of its oxide, and −0.22 V for 0.7 nm (Zheng et al., IEEE Transactions on Electron Devices, 2022).", "limits": "There is no silicon channel, gate metal or fixed charge, and the layer was put at the interface by hand. The potentials have no explicit long-range electrostatics. PET-MAD's energies favour large dipoles more than r²SCAN's do, so it probably exaggerates differences between layers. The slab's free faces can set its gap. The melt's height is fixed by an assumed volume for each oxide, which the added thickness mostly repeats.", "note": "This is one small glass. Its step scatters from glass to glass by 0.6 to 1.2 V, depending on the layer, so only the mean of many is a prediction. A state's shares are as the DFT code divides it among the atoms, and another division would give other shares.", "zero_of_the_shifts": "The blank only adds HfO₂ to HfO₂, which should shift nothing, yet its vacuum step lies 0.21 ± 0.05 V from that of the stack with no layer, for an unknown cause. So the zero of these shifts is unsure by about that much, and those from the blank were mostly more negative than the measured ones.", "threshold_shift_of_all_cells_V": {"mean": -0.535, "standard_error": 0.074, "cells": 128, "mean_from_the_stack_with_no_layer": -0.322}, "r2SCAN": {"vacuum_step_hafnia_less_silica_eV": -1.828, "slab_gap_eV": 3.563, "highest_filled_state_shares": {"O": 0.93, "Si": 0.07, "Hf": 0.0, "Ba": 0.0, "Y": 0.0}, "lowest_empty_state_shares": {"O": 0.44, "Si": 0.0, "Hf": 0.55, "Ba": 0.01, "Y": 0.0}, "threshold_shift_V": 1.142, "largest_force_left_eV_per_angstrom": 0.102, "dopants": {"Ba": {"effective_coordination_number": 4.21, "oxygen_bond_angstrom": 2.631, "share_of_its_oxygens_on_Si": 0.7, "share_of_its_oxygens_on_Hf": 0.4}, "Y": {"effective_coordination_number": 4.49, "oxygen_bond_angstrom": 2.244, "share_of_its_oxygens_on_Si": 0.62, "share_of_its_oxygens_on_Hf": 0.5}}, "Si_O_Si_bridges": 42, "oxygens_on_one_Si": 11, "O_O_bonds": 0}, "structure_from_the_learned_potentials": {"cell_angstrom": [10.5, 10.5, 28.0], "elements": "O O O Si O Si Si Si O O O O O O Si O Si Si O O O O O O Si O Si O O Si Si Si O Si O O O Si Si O O O O O O O O Si O O O Si O Si O O O O O O Si O Si O Si O Si O Si O Si O O O O O O O Hf O O O O O O Hf Hf Hf O Hf O Hf O O Hf O O O O O O O O O O Hf O O Hf O O O O Hf O Hf Hf O O O O Hf O Hf O O Hf O O O Hf Hf O O Hf Hf Hf Hf O Hf Hf O O Hf O O O Ba O Y Ba O Y", "tags": "101000111111111001111000110001010101111100111011101011100000001001110000112112112122122211111222121211211222112211112222212112211111212222212221111111111", "positions_angstrom": [[7.467, 9.47, 12.154], [4.009, 0.845, 5.782], [9.127, 4.957, 12.519], [4.506, 9.771, 5.897], [3.148, 3.468, 6.249], [2.521, 4.906, 6.845], [3.322, 4.814, 9.831], [8.649, 3.037, 9.15], [9.545, 1.028, 15.329], [1.309, 7.192, 12.622], [7.123, 3.526, 12.004], [9.354, 2.397, 13.144], [2.457, 5.597, 10.916], [2.529, 9.361, 11.933], [5.994, 2.466, 15.476], [4.399, 2.02, 8.142], [7.486, 9.611, 6.088], [3.809, 2.058, 9.674], [2.85, 1.343, 12.831], [3.273, 0.661, 10.248], [10.303, 9.298, 12.16], [7.993, 0.663, 5.947], [10.472, 0.589, 6.331], [8.596, 8.468, 5.674], [6.315, 10.274, 11.312], [6.16, 5.162, 7.38], [9.773, 7.464, 6.23], [3.448, 8.718, 5.185], [9.188, 4.302, 8.359], [3.381, 0.246, 11.858], [3.411, 1.947, 6.844], [8.842, 8.614, 11.791], [0.634, 7.739, 5.34], [8.811, 3.481, 12.072], [2.069, 1.305, 7.502], [4.963, 10.348, 12.169], [3.901, 6.236, 13.06], [9.066, 2.468, 14.751], [2.449, 5.927, 12.548], [7.059, 3.191, 9.399], [2.666, 6.396, 6.137], [0.243, 10.16, 8.727], [8.946, 8.493, 10.141], [2.766, 3.294, 9.808], [1.604, 4.9, 13.468], [9.349, 5.873, 6.157], [5.913, 9.705, 9.869], [1.19, 8.547, 11.699], [0.99, 8.098, 10.14], [8.902, 1.745, 8.225], [7.077, 1.163, 11.063], [9.834, 4.478, 6.87], [4.924, 5.212, 9.979], [6.498, 2.638, 10.799], [9.339, 2.986, 10.615], [1.863, 9.152, 7.026], [10.144, 7.732, 7.806], [6.03, 9.548, 5.315], [9.42, 3.087, 6.065], [0.948, 4.583, 7.019], [9.185, 1.55, 6.625], [3.348, 5.159, 8.203], [5.511, 5.842, 8.568], [7.209, 9.273, 7.651], [2.166, 7.961, 5.911], [4.918, 2.556, 10.762], [10.294, 8.63, 9.165], [8.613, 7.488, 12.922], [1.078, 0.036, 7.387], [4.611, 9.432, 7.494], [5.838, 8.989, 8.449], [5.655, 7.423, 8.837], [9.788, 3.87, 15.286], [6.174, 7.789, 15.386], [1.775, 4.229, 22.762], [5.218, 1.082, 15.371], [8.818, 2.476, 17.312], [4.214, 0.72, 22.812], [9.964, 0.708, 17.39], [5.666, 5.925, 17.27], [1.81, 2.483, 20.806], [8.476, 7.701, 18.862], [1.774, 0.729, 22.759], [7.026, 7.724, 22.763], [0.835, 2.406, 17.114], [5.651, 4.223, 21.289], [0.403, 4.226, 21.287], [8.319, 5.972, 22.387], [0.652, 4.186, 19.117], [7.455, 2.438, 18.797], [5.94, 0.786, 19.142], [1.897, 5.996, 18.706], [6.174, 9.667, 17.178], [4.216, 4.222, 22.813], [5.651, 0.722, 21.29], [9.464, 0.725, 22.815], [3.19, 0.619, 18.872], [1.812, 9.474, 20.805], [3.211, 7.44, 18.238], [9.467, 4.224, 22.812], [0.714, 5.947, 17.08], [9.58, 7.658, 15.358], [9.782, 2.477, 20.997], [0.697, 0.767, 19.124], [8.713, 9.471, 17.03], [8.318, 9.472, 22.388], [9.788, 9.477, 20.999], [4.534, 2.472, 20.999], [7.423, 9.479, 18.734], [5.916, 4.131, 19.153], [7.061, 5.975, 20.803], [9.786, 5.975, 20.993], [0.727, 7.719, 19.136], [4.792, 4.117, 17.474], [5.941, 7.812, 19.018], [9.861, 4.221, 17.436], [8.316, 2.474, 22.39], [4.536, 9.471, 20.997], [7.062, 9.469, 20.806], [7.026, 4.226, 22.759], [1.776, 7.723, 22.756], [4.707, 0.672, 17.428], [1.812, 5.971, 20.8], [9.904, 7.694, 17.334], [3.151, 4.425, 18.552], [4.536, 5.972, 20.996], [0.4, 0.728, 21.289], [8.644, 5.885, 17.141], [3.574, 2.411, 17.184], [7.424, 2.664, 14.794], [2.164, 9.353, 18.557], [2.071, 2.392, 18.66], [9.468, 7.722, 22.809], [8.535, 0.668, 18.955], [0.403, 7.723, 21.284], [5.654, 7.721, 21.29], [3.067, 5.971, 22.385], [3.066, 2.474, 22.388], [4.216, 7.721, 22.813], [7.286, 5.976, 18.662], [3.067, 9.471, 22.387], [7.06, 2.472, 20.806], [7.023, 0.723, 22.759], [5.056, 7.956, 17.097], [0.744, 9.452, 17.189], [6.189, 2.516, 17.164], [5.089, 3.822, 15.342], [2.254, 2.685, 14.657], [8.426, 4.258, 18.999], [10.21, 6.002, 13.97], [6.166, 5.714, 13.58], [3.643, 9.5, 16.984], [7.911, 8.941, 14.928]]}, "structure_after_r2SCAN": {"cell_angstrom": [10.5, 10.5, 28.0], "elements": "O O O Si O Si Si Si O O O O O O Si O Si Si O O O O O O Si O Si O O Si Si Si O Si O O O Si Si O O O O O O O O Si O O O Si O Si O O O O O O Si O Si O Si O Si O Si O Si O O O O O O O Hf O O O O O O Hf Hf Hf O Hf O Hf O O Hf O O O O O O O O O O Hf O O Hf O O O O Hf O Hf Hf O O O O Hf O Hf O O Hf O O O Hf Hf O O Hf Hf Hf Hf O Hf Hf O O Hf O O O Ba O Y Ba O Y", "tags": "101000111111111001111000110001010101111100111011101011100000001001110000112112112122122211111222121211211222112211112222212112211111212222212221111111111", "positions_angstrom": [[7.543, 9.392, 12.136], [4.009, 0.845, 5.782], [9.24, 4.908, 12.508], [4.506, 9.771, 5.897], [3.148, 3.468, 6.249], [2.521, 4.906, 6.845], [3.4, 4.806, 9.806], [8.682, 3.031, 9.147], [10.068, 0.956, 15.212], [1.434, 7.183, 12.575], [7.278, 3.407, 12.062], [9.692, 2.346, 13.028], [2.564, 5.638, 10.87], [2.616, 9.331, 11.902], [6.43, 2.383, 15.36], [4.399, 2.02, 8.142], [7.486, 9.611, 6.088], [3.89, 2.048, 9.699], [2.947, 1.304, 12.819], [3.37, 0.637, 10.244], [10.385, 9.287, 12.13], [7.993, 0.663, 5.947], [10.472, 0.589, 6.331], [8.596, 8.468, 5.674], [6.386, 10.216, 11.317], [6.243, 5.183, 7.355], [9.773, 7.464, 6.23], [3.448, 8.718, 5.185], [9.188, 4.302, 8.359], [3.473, 0.206, 11.848], [3.411, 1.947, 6.844], [8.937, 8.579, 11.769], [0.634, 7.739, 5.34], [8.977, 3.42, 12.052], [2.069, 1.305, 7.502], [5.044, 10.299, 12.184], [4.108, 6.336, 12.927], [9.519, 2.372, 14.65], [2.644, 5.989, 12.488], [7.105, 3.183, 9.45], [2.666, 6.396, 6.137], [0.243, 10.16, 8.727], [9.006, 8.44, 10.133], [2.855, 3.286, 9.86], [1.881, 4.925, 13.438], [9.349, 5.873, 6.157], [5.945, 9.685, 9.873], [1.272, 8.536, 11.663], [1.059, 8.102, 10.103], [8.902, 1.745, 8.225], [7.169, 1.092, 11.062], [9.834, 4.478, 6.87], [5.01, 5.172, 9.936], [6.595, 2.575, 10.843], [9.441, 2.971, 10.568], [1.863, 9.152, 7.026], [10.144, 7.732, 7.806], [6.03, 9.548, 5.315], [9.42, 3.087, 6.065], [0.948, 4.583, 7.019], [9.185, 1.55, 6.625], [3.348, 5.159, 8.203], [5.594, 5.843, 8.55], [7.209, 9.273, 7.651], [2.166, 7.961, 5.911], [5.011, 2.52, 10.8], [10.338, 8.621, 9.155], [8.767, 7.454, 12.912], [1.078, 0.036, 7.387], [4.611, 9.432, 7.494], [5.838, 8.989, 8.449], [5.655, 7.423, 8.837], [10.236, 3.775, 15.18], [6.562, 7.683, 15.266], [2.296, 4.14, 22.638], [5.649, 1.002, 15.248], [9.293, 2.385, 17.191], [4.735, 0.63, 22.688], [10.45, 0.626, 17.268], [6.146, 5.848, 17.18], [2.332, 2.393, 20.682], [8.966, 7.617, 18.726], [2.295, 0.639, 22.635], [7.548, 7.634, 22.639], [1.316, 2.349, 17.006], [6.173, 4.134, 21.165], [0.925, 4.136, 21.163], [8.841, 5.883, 22.263], [1.149, 4.103, 19.003], [7.937, 2.349, 18.667], [6.445, 0.684, 19.012], [2.374, 5.917, 18.581], [6.66, 9.571, 17.025], [4.738, 4.132, 22.689], [6.173, 0.632, 21.166], [9.986, 0.635, 22.691], [3.685, 0.539, 18.76], [2.334, 9.384, 20.681], [3.689, 7.346, 18.113], [9.989, 4.134, 22.689], [1.183, 5.858, 16.959], [10.001, 7.609, 15.251], [10.304, 2.387, 20.873], [1.204, 0.669, 18.989], [9.196, 9.406, 16.924], [8.839, 9.382, 22.264], [10.309, 9.388, 20.875], [5.056, 2.382, 20.876], [7.904, 9.406, 18.605], [6.415, 4.028, 19.029], [7.583, 5.885, 20.68], [10.307, 5.885, 20.87], [1.219, 7.642, 19.014], [5.282, 4.044, 17.363], [6.438, 7.741, 18.904], [10.343, 4.132, 17.332], [8.838, 2.384, 22.266], [5.058, 9.381, 20.873], [7.584, 9.379, 20.682], [7.548, 4.136, 22.636], [2.297, 7.633, 22.632], [5.182, 0.582, 17.306], [2.334, 5.881, 20.677], [10.386, 7.624, 17.204], [3.636, 4.358, 18.417], [5.058, 5.882, 20.873], [0.922, 0.638, 21.166], [9.115, 5.792, 17.0], [4.059, 2.332, 17.09], [7.885, 2.518, 14.74], [2.64, 9.283, 18.432], [2.567, 2.32, 18.539], [9.989, 7.632, 22.685], [9.035, 0.584, 18.841], [0.925, 7.634, 21.161], [6.176, 7.632, 21.166], [3.589, 5.882, 22.261], [3.588, 2.384, 22.264], [4.738, 7.632, 22.689], [7.782, 5.891, 18.531], [3.589, 9.381, 22.263], [7.581, 2.383, 20.683], [7.545, 0.633, 22.636], [5.511, 7.867, 16.993], [1.228, 9.366, 17.057], [6.647, 2.421, 17.045], [5.553, 3.755, 15.228], [2.681, 2.765, 14.613], [8.924, 4.174, 18.878], [10.451, 5.895, 13.919], [6.423, 5.786, 13.378], [4.114, 9.415, 16.889], [8.28, 8.866, 14.859]]}, "run_times": ["melt and quench of 2 cells with the learned potential PET-MAD, 64 runs (153 atoms): 1,870 to 5,090 s each on 4 vCPUs (AMD EPYC, Intel Xeon).", "r²SCAN relaxation, 128 runs (153 atoms): 103 to 1,250 s each on 16 vCPUs (AMD EPYC, Intel Xeon).", "HSE06 single point, 4 runs (153 atoms): 381 to 768 s each on 16 vCPUs (AMD EPYC, Intel Xeon)."]}